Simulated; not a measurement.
{"formula": "Sc3Fe2Ge7", "space_group": "Cmmm", "property": "altermagnetism and spin splitting", "method": {"name": "r²SCAN", "program": "dft", "known_error": "Its classing of a given order agreed with a second analysis for all 137 antiferromagnets in our tests, so it is as sure as the calculated order and structure."}, "notes": ["In the calculated order, spins are opposed in all of the Fe–Fe pairs at 4.01 Å and in none at 4.18 Å. The real crystal's pattern can be another.", "The remaining notes are on the crystal's structure and ground state.", "r²SCAN puts the magnetic metals Cr, Fe and Co too low in energy beside many of their compounds, so one that has been made can seem unstable, most of all where that element is among its competing phases.", "r²SCAN can give a metal moments that are too large, or that the real one lacks, and can choose the wrong order."], "structure": {"cell": {"a": 4.182, "b": 24.356, "c": 4.007}, "sites": [["Sc", "2a", 0, 0, 0], ["Sc", "4j", 0, 0.316, 0.5], ["Fe", "4i", 0, 0.1285, 0], ["Ge", "2c", 0.5, 0, 0.5], ["Ge", "4i", 0, 0.2212, 0], ["Ge", "4i", 0, 0.4091, 0], ["Ge", "4j", 0, 0.0862, 0.5]], "relaxed_in": "r²SCAN", "starting_structure": "a calculated one from the Alexandria database"}, "values": {"is_altermagnet": false, "largest_spin_moment_within_a_sphere_μB": 1.16}, "ground_state": {"method": "r²SCAN", "program": "dft", "energy_above_hull_meV_per_atom": 143, "magnetic_order": "antiferromagnetic"}, "notes_on_the_results": {"notes": ["It isn't an altermagnet, since a translation takes one spin's atoms to the other's, which makes the two spins' bands the same at every k-point. None of the orders that were searched is one.", "The remaining notes are on the crystal's structure and ground state.", "The crystal's relaxation began in space group P2/m with 12 atoms in the primitive cell, and ended within 0.03 Å of the higher symmetry of space group Cmmm."]}}